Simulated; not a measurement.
{"formula": "NaZnPSe4", "space_group": "I-4", "property": "band gap", "method": {"name": "HSE06, without phonons or spin–orbit coupling, but for the values that name the coupling", "program": "dft", "known_error": "In our tests on 150 semiconductors to which it gave 1 to 4 eV, HSE06 missed the measured gap by 0.3 eV on average, and was up to about 1 eV too narrow in ionic ones."}, "notes": ["HSE06's band edges were sought on its k-mesh, at points where the ground state's bands lie at or near their edges, and where its own levels pointed to a narrower gap. So a place that symmetry doesn't fix is usually taken from those bands, and is only rough.", "Coordinates of k are in the reciprocal axes of the conventional cell."], "structure": {"cell": {"a": 6.505, "c": 8.923}, "sites": [["Na", "2a", 0, 0, 0], ["Zn", "2b", 0, 0, 0.5], ["P", "2c", 0, 0.5, 0.25], ["Se", "8g", 0.1897, 0.2623, 0.363]], "relaxed_in": "r²SCAN+rVV10", "starting_structure": "a calculated one, made by putting other elements into a structure from the Materials Project or the Crystallography Open Database and relaxing it with the learned potential PET-OMat"}, "values": {"band_gap_eV": 2.94, "gap_type": "indirect", "valence_top_at": "zone-boundary point k = (0.5, 0.5, 0)", "conduction_bottom_at": "zone-boundary point k = (0, 0, 1)", "least_direct_gap_eV": 3.11, "least_direct_gap_at": "near k = (0.14, 0, 1)", "band_gap_with_spin_orbit_eV": 2.91}, "ground_state": {"method": "r²SCAN+rVV10", "program": "dft", "energy_above_hull_meV_per_atom": 55, "band_gap_eV": 2.28, "magnetic_order": "none"}, "notes_on_the_results": {"notes": ["The gap with spin–orbit coupling is HSE06's, less the 0.03 eV that the coupling takes from the gap in r²SCAN on this structure."]}, "run_times": {"this_property": ["HSE06 single point with band energies (7 atoms, 4×4×4 k-mesh, bands at 4 k-points): 21 s on 16 vCPUs (Intel Xeon).", "r²SCAN single point, 2 runs (7 atoms): 5 s (4×4×4 k-mesh) and 16 s (192 k-points) on 4 vCPUs.", "r²SCAN single point with band energies, 3 runs (7 atoms, 4×4×4 k-mesh): from 16 s (bands at 30 k-points) to 31 s (bands at 75 k-points) on 4 vCPUs (Intel Xeon), summing to 72 s.", "r²SCAN+SOC single point with band energies (7 atoms, 4×4×4 k-mesh, with a search for the band edges over many further k-points): 22 s on 16 vCPUs (Intel Xeon).", "Together these used 18 vCPU-minutes.", "Of these, the runs added for a study of the band edges with spin–orbit coupling (methods run: r²SCAN, r²SCAN+SOC) used 12 vCPU-minutes.", "A calculation may also rest on runs that weren't added for it."]}}